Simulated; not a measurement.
{"material": "ZnO with Ga on 12.5% of the cation sites and compensating vacancies on 6.25% of the cation sites, stress-free", "series": ["ZnO with 6 X on cation sites and 3 cation vacancies, in a cell of 48 formula units, stress-free: the element X changes", "ZnO with 2n Ga on cation sites and n cation vacancies, in a cell of 48 formula units, stress-free: the number n changes"], "method": "Plane-wave PAW DFT in our DFT code, with static nuclei, in a neutral periodic cell of 48 formula units, Zn39Ga6O48. Structures were searched with the learned potential PET-MAD, which also proposed the steps, and relaxed on r²SCAN+rVV10's forces at the k-point (¼, ¼, ¼). Values in r²SCAN, PBEsol and LDA are each relaxed again in that functional, on its own lattice, and HSE06's are single points on the r²SCAN+rVV10 structures. Energies, gaps and charges are taken on four k-points that include Γ, after a search for lower electronic states, which also tries spin in the main method, and in the others if the gap is narrow. A gap is between the last filled and the first empty level there, a defect's included. The smooth cutoff is centred at 570 eV, or 510 eV in HSE06. The cell's size and c/a are free, and it keeps its hexagonal shape. The cations are in one fixed quasi-random arrangement. Coordinations are Hoppe's effective ones, with their weighted bond lengths. The dopants' and vacancies' sites aren't searched again in the reversed state, so it can differ in energy. Uniform reversal is a climbing elastic band on which the columns of atoms along c are held in step. The atoms are otherwise free. A barrier is its top over the starting state. That top wasn't tested for a second unstable direction, so a lower way may lie beside it. The polarisation is half the charge that a reversal moves along c, by Berry phases. Those phases, and the images' and the reversed state's energies, are at (¼, ¼, ¼). The steepest slope is the field along c at which the band's own path would run downhill throughout. Nothing is relaxed in a field, so it only estimates the intrinsic coercive field. Real films switch by nuclei and moving walls, at lower fields. The free path holds no atoms, and its barrier depends on the cell's size. It was searched with PET-MAD, on which its way between the saddles rests. The other methods have only the saddle that is highest in the main one.", "known_errors": ["The checks against measurements give mean differences, for r²SCAN+rVV10 unless another method is named. Our marks were set beforehand. A value's is in brackets, and changes between compositions or stresses have to be within 50% of their size, with 80% going the right way.", "The polarisation, against the remanent one of AlScN, AlBN, AlYN, AlGdN, GaScN and ZnMgO films: 7% off on 15 values (mark 10%); the changes are 37% off; 6 of 6 go the right way. This met our marks.", "The steepest slope of a uniform reversal's energy against its polarisation, in stress-free cells, against alloy films' coercive fields: 4.0 times as large on 9 values (mark 50%). This missed our marks. In clamped AlScN it's 6 times. Films switch by nuclei and moving walls.", "That slope's relative changes, against those of coercive fields: the changes are 39% off; 12 of 14 go the right way. This met our marks.", "Barriers have no measured values. Other dopants weren't checked, nor the effects of vacancies.", "VASP's r²SCAN+rVV10 differs by 1% on 6 barriers (of 228 meV per formula unit on average).", "In undoped crystals, on 24 barriers (of 409 meV per formula unit on average), the differences from the RPA are 3% for r²SCAN+rVV10, 4% for r²SCAN, 8% for PBEsol, 4% for LDA and 2% for HSE06.", "The free path is searched twice, the second time harder, and the lower sound one is kept. ", "Our DFT code warns that the Berry phases' mesh is coarse, but 2×2×4 k-points changed 7 polarisations by 0.2% at most.", "Another quasi-random arrangement of the dopants changed 12 uniform barriers by 4% on average, and 19 meV per formula unit at most."], "starting_state": {"r²SCAN+rVV10": {"a_A": 3.228, "c_A": 5.157, "c_over_a": 1.598, "mean_u": 0.3882, "least_and_most_buckling_of_a_column_A": [-0.03, 0.69], "volume_per_cation_site_A3": 23.26, "by_element": {"Zn": {"coordination": 3.9, "bond_A": 1.963, "bader_charge_e": 1.29}, "Ga": {"coordination": 4.0, "bond_A": 1.866, "bader_charge_e": 1.92}, "O": {"coordination": 3.7, "bond_A": 1.946, "bader_charge_e": -1.29}}}, "gap_eV": {"r²SCAN+rVV10": 1.23, "HSE06": 2.51}}, "uniform_reversal": {"by the layered hexagonal structure": {"motion": "Each buckled layer flattens, and buckles the other way.", "barrier_meV_per_formula_unit": {"r²SCAN+rVV10": 62.6, "r²SCAN": 74.4, "PBEsol": 76.1, "LDA": 73.6, "HSE06": 86.6}, "polarisation_uC_per_cm2": {"r²SCAN+rVV10": 80.4, "r²SCAN": 80.1, "PBEsol": 80.6, "LDA": 82.9}, "steepest_slope_as_a_field_there_and_back_MV_per_cm": {"r²SCAN+rVV10": [12.3, 10.5], "r²SCAN": [14.3, 12.3], "PBEsol": [14.5, 12.2], "LDA": [14.1, 12.0]}, "reversed_state's_energy_meV_per_formula_unit": {"r²SCAN+rVV10": 6.9, "r²SCAN": 7.1, "PBEsol": 6.8, "LDA": 7.1}, "r²SCAN+rVV10": {"anions'_mean_travel_against_the_cations_A": 1.166, "effective_charge_of_an_anion_over_that_travel_e": -2.0, "images": {"charge_switched_uC_per_cm2": [0.0, 4.6, 11.0, 20.1, 33.2, 52.2, 77.2, 105.4, 124.8, 139.1, 148.8, 155.7, 160.8], "energy_meV_per_formula_unit": [0.0, 3.9, 14.7, 30.2, 46.2, 58.5, 62.8, 58.6, 48.5, 34.8, 21.2, 11.0, 6.9], "largest_force_left_eV_per_A": 0.03}}, "top": {"r²SCAN+rVV10": {"a_A": 3.395, "c_A": 4.435, "c_over_a": 1.306, "mean_u": 0.4954, "least_and_most_buckling_of_a_column_A": [-0.06, 0.08], "volume_per_cation_site_A3": 22.14, "by_element": {"Zn": {"coordination": 4.3, "bond_A": 2.013, "bader_charge_e": 1.31}, "Ga": {"coordination": 4.4, "bond_A": 1.906, "bader_charge_e": 1.95}, "O": {"coordination": 4.1, "bond_A": 1.994, "bader_charge_e": -1.31}}}, "gap_eV": {"r²SCAN+rVV10": 1.5, "HSE06": 2.81}}}}, "lowest_free_path_found": {"search": "PET-MAD relaxed 10 paths, towards 1 reversed state. The one that was kept, by its r²SCAN+rVV10 top, began as the route by the layered hexagonal structure, taken by single columns. It has 18 high summits in PET-MAD, of which r²SCAN+rVV10 refined 1.", "barrier_meV_per_formula_unit": {"r²SCAN+rVV10": 51.8, "r²SCAN": 48.5, "PBEsol": 46.9, "LDA": 52.5, "HSE06": 45.0}, "r²SCAN+rVV10": {"barrier_eV_per_cell": 2.49, "barrier_over_the_lowest_uniform_one": 0.83, "columns_at_the_top": {"under a fifth of the way": 4, "on their way": 2, "over four fifths of the way": 18}}, "top": {"r²SCAN+rVV10": {"a_A": 3.255, "c_A": 5.135, "c_over_a": 1.577, "mean_u": 0.5588, "least_and_most_buckling_of_a_column_A": [-0.68, 0.62], "volume_per_cation_site_A3": 23.56, "by_element": {"Zn": {"coordination": 3.9, "bond_A": 1.96, "bader_charge_e": 1.3}, "Ga": {"coordination": 4.1, "bond_A": 1.868, "bader_charge_e": 1.93}, "O": {"coordination": 3.6, "bond_A": 1.943, "bader_charge_e": -1.29}}}, "gap_eV": {"r²SCAN+rVV10": 1.18, "HSE06": 2.48}}}, "changes": {"from": "ZnO, stress-free", "the barrier to uniform reversal by the layered hexagonal structure, in meV per formula unit": {"r²SCAN+rVV10": -45.0, "r²SCAN": -44.4, "PBEsol": -45.6, "LDA": -50.8, "HSE06": -44.6, "methods_agree_on_the_sign": "yes"}, "the barrier on the lowest free path found, in meV per formula unit": {"r²SCAN+rVV10": -15.1, "r²SCAN": -13.4, "PBEsol": -12.9, "LDA": -14.7, "HSE06": -10.7, "methods_agree_on_the_sign": "yes"}, "the polarisation that reverses by the layered hexagonal structure, in μC/cm²": {"r²SCAN+rVV10": -5.0, "r²SCAN": -4.8, "PBEsol": -5.0, "LDA": -5.4, "methods_agree_on_the_sign": "yes"}}, "r²SCAN+rVV10_structure_at_the_top_by_the_layered_hexagonal_structure": {"cell_A": [[10.186, 0.0, 0.0], [0.0, 11.761, 0.0], [0.0, 0.0, 8.87]], "fractional_positions": {"Zn": "0.0024 0.9984 0.9701; 0.1670 0.2507 0.9713; 0.9976 0.1680 0.2207; 0.1584 0.4163 0.2160; 0.0001 0.0018 0.4724; 0.1699 0.2507 0.4734; 0.0014 0.1667 0.7227; 0.1691 0.4190 0.7314; 0.9947 0.5021 0.9664; 0.1659 0.7487 0.9739; 0.0036 0.6680 0.2386; 0.1626 0.9122 0.2354; 0.0068 0.5004 0.4774; 0.0067 0.6691 0.7031; 0.1667 0.9098 0.7064; 0.3298 0.0002 0.9713; 0.5028 0.2585 0.9938; 0.3325 0.1661 0.2159; 0.5052 0.2591 0.4448; 0.3399 0.1710 0.7257; 0.3422 0.4993 0.0052; 0.4996 0.7456 0.9714; 0.3247 0.6768 0.2369; 0.5013 0.9154 0.2150; 0.4959 0.7536 0.4720; 0.4998 0.9150 0.7282; 0.6681 0.0004 0.9713; 0.8335 0.2542 0.9654; 0.6701 0.1656 0.2194; 0.6665 0.0005 0.4714; 0.8337 0.2469 0.4776; 0.6641 0.1683 0.7227; 0.8258 0.4214 0.7005; 0.6622 0.4987 0.9787; 0.8321 0.7445 0.9661; 0.8341 0.9130 0.2189; 0.8382 0.7526 0.4761; 0.6665 0.6585 0.6994; 0.8329 0.9153 0.7236", "Ga": "0.3337 0.0046 0.4718; 0.5004 0.4181 0.7137; 0.3410 0.4963 0.4474; 0.3301 0.6638 0.7112; 0.8267 0.4215 0.2428; 0.6683 0.6607 0.2427", "O": "0.9986 0.0002 0.2187; 0.1665 0.2500 0.2218; 0.0027 0.1684 0.4683; 0.1788 0.4193 0.4713; 0.0002 0.9989 0.7196; 0.1694 0.2515 0.7187; 0.9999 0.1672 0.9709; 0.1694 0.4189 0.9730; 0.9906 0.4973 0.2191; 0.1644 0.7517 0.1999; 0.9951 0.6633 0.4700; 0.1740 0.9316 0.4728; 0.9990 0.4978 0.7195; 0.1764 0.7452 0.7300; 0.9986 0.6661 0.9662; 0.1691 0.9185 0.9637; 0.3329 0.9974 0.2354; 0.5007 0.2398 0.2183; 0.3376 0.1636 0.4707; 0.4837 0.4140 0.5008; 0.3366 0.0019 0.7033; 0.5026 0.2566 0.7195; 0.3349 0.1657 0.9680; 0.4944 0.4174 0.9409; 0.3187 0.5107 0.2332; 0.5037 0.7439 0.2222; 0.3437 0.6526 0.4876; 0.4921 0.9215 0.4678; 0.3355 0.5040 0.7142; 0.4931 0.7457 0.7168; 0.3363 0.6620 0.9538; 0.4968 0.9157 0.9715; 0.6676 0.9976 0.2197; 0.8319 0.2597 0.2186; 0.6664 0.1665 0.4701; 0.8465 0.4105 0.4587; 0.6644 0.9990 0.7188; 0.8337 0.2522 0.7194; 0.6675 0.1669 0.9679; 0.8324 0.4169 0.9798; 0.6802 0.5080 0.2086; 0.8264 0.7452 0.2178; 0.6654 0.6822 0.4579; 0.8338 0.9193 0.4690; 0.6602 0.4975 0.7337; 0.8298 0.7472 0.7195; 0.6637 0.6681 0.9800; 0.8334 0.9148 0.9694"}}, "run_times": ["one route's r²SCAN+rVV10 relaxations and elastic bands in our DFT code, with starts and steps from PET-MAD (93 atoms): 600 s on 8 vCPUs (AMD EPYC 9755).", "a search for paths with PET-MAD, and its r²SCAN+rVV10 saddles in our DFT code, 2 runs (93 atoms): 2,358 to 6,260 s each on 16 vCPUs (AMD EPYC 9755).", "r²SCAN+rVV10 single points in our DFT code, with a search for lower electronic states and Bader charges (93 atoms): 615 s on 8 vCPUs (AMD EPYC 9755).", "the phases, bands and saddle relaxed again in r²SCAN, in our DFT code, with steps from PET-MAD (93 atoms): 645 s on 8 vCPUs (AMD EPYC 9755).", "r²SCAN single points in our DFT code, with a search for lower electronic states (93 atoms): 164 s on 8 vCPUs (AMD EPYC 9755).", "the phases, bands and saddle relaxed again in PBEsol, in our DFT code, with steps from PET-MAD (93 atoms): 486 s on 8 vCPUs (AMD EPYC 9755).", "PBEsol single points in our DFT code, with a search for lower electronic states (93 atoms): 384 s on 8 vCPUs (AMD EPYC 9755).", "the phases, bands and saddle relaxed again in LDA, in our DFT code, with steps from PET-MAD (93 atoms): 381 s on 8 vCPUs (AMD EPYC 9755).", "LDA single points in our DFT code, with a search for lower electronic states (93 atoms): 158 s on 8 vCPUs (AMD EPYC 9755).", "HSE06 single points in our DFT code, with a search for lower electronic states (93 atoms): 40 s on one H100.", "r²SCAN+rVV10 single points in our DFT code, with a search for lower electronic states and Berry phases (93 atoms): 248 s on 8 vCPUs (AMD EPYC 9755).", "r²SCAN single points in our DFT code, with a search for lower electronic states and Berry phases (93 atoms): 190 s on 8 vCPUs (AMD EPYC 9755).", "PBEsol single points in our DFT code, with a search for lower electronic states and Berry phases (93 atoms): 170 s on 8 vCPUs (AMD EPYC 9755).", "LDA single points in our DFT code, with a search for lower electronic states and Berry phases (93 atoms): 187 s on 8 vCPUs (AMD EPYC 9755)."]}